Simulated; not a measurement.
{"series": "Hf0.5Zr0.5O2 with 2 X on cation sites, in a cell of 32 formula units, as a (001) film at -3% strain", "what_changes": "the element X", "about": "These values are gathered from the members' own records, and the series may have further members that aren't given here. A pair of members is compared in the methods that have both. The methods disagree on it if two put it in opposite orders, each by more than any stated margin, and it's otherwise too close to tell if one is within that margin. Signs are counted likewise. A percentage is null where the mean size is within the margin. Agreement between methods doesn't show that they're right.", "quantities": [{"quantity": "the monoclinic (P2₁/c) phase's energy over that of the polar phase in the film's named orientation, in meV per formula unit", "methods_and_checks": ["DFT, from structures that the learned potential PET-MAD proposed. Each semilocal functional has its own relaxations, and any other method is a single point on those of r²SCAN+rVV10. A film is a bulk cell, strained from its own composition's stress-free polar phase. This phase takes its lowest orientation on that plane in r²SCAN+rVV10, while the polar one that it's set against isn't turned. The other methods mostly keep that orientation, which needn't be their lowest. The nearest checks against measurements follow, for r²SCAN+rVV10. The tetragonal phase's energy over the monoclinic's at 0 K, against the heats of that change in hot HfO2 and ZrO2: 28% too high on 2 values (mark 30%); the change is 98% off. This missed our marks. Whether the dopants with which one lab found a high remanent polarisation (Y, La, Sr, Ba, Nd, Sm and Er) favour polar over monoclinic HfO2, at 6.25%, more than those with a low one (Al, Ga, In, Mg, Co and Ni): 42 of 42 pairs go the right way. This met our marks. The order within either group wasn't tested. Which way HfO2's phases move with more Y, Sr, Ba, Mg or Ce, against experiment: 5 of 6 go the right way. This met our marks. The wrong one is Mg's."], "members": [{"member": "Si", "note": "Its own record lists a doubt. The cell that is listed as the monoclinic phase is strongly distorted, and lies 37% of the way to the tetragonal phase.", "r²SCAN": -44.2, "PBEsol": -39.3, "LDA": -28.6, "HSE06": -60.4}, {"member": "Ge", "r²SCAN+rVV10": -41.8, "r²SCAN": -55.5, "PBEsol": -58.2, "LDA": -48.6, "HSE06": -66.5}, {"member": "Ce", "r²SCAN+rVV10": -14.6, "r²SCAN": -31.8, "PBEsol": -30.1, "LDA": -15.3, "HSE06": -38.8}, {"member": "Ti", "r²SCAN+rVV10": -37.6, "r²SCAN": -53.3, "PBEsol": -52.8, "LDA": -40.1, "HSE06": -60.2}]}, {"quantity": "the tetragonal (P4₂/nmc) phase's energy over that of the polar phase in the film's named orientation, in meV per formula unit", "methods_and_checks": ["DFT, from structures that the learned potential PET-MAD proposed. Each semilocal functional has its own relaxations, and any other method is a single point on those of r²SCAN+rVV10. A film is a bulk cell, strained from its own composition's stress-free polar phase. This phase takes its lowest orientation on that plane in r²SCAN+rVV10, while the polar one that it's set against isn't turned. The other methods mostly keep that orientation, which needn't be their lowest. The nearest checks against measurements follow, for r²SCAN+rVV10. The tetragonal phase's energy over the monoclinic's at 0 K, against the heats of that change in hot HfO2 and ZrO2: 28% too high on 2 values (mark 30%); the change is 98% off. This missed our marks. Whether the dopants with which one lab found a high remanent polarisation (Y, La, Sr, Ba, Nd, Sm and Er) favour polar over monoclinic HfO2, at 6.25%, more than those with a low one (Al, Ga, In, Mg, Co and Ni): 42 of 42 pairs go the right way. This met our marks. The order within either group wasn't tested. Which way HfO2's phases move with more Y, Sr, Ba, Mg or Ce, against experiment: 5 of 6 go the right way. This met our marks. The wrong one is Mg's."], "members": [{"member": "Si", "note": "Its own record lists a doubt. The cell that is listed as tetragonal is so only on average. It has distorted with the cell's own period, and only 47% of the Hf and Zr that could have eight bonds keep them. An undistorted tetragonal phase would lie higher.", "r²SCAN+rVV10": -51.7, "r²SCAN": -51.3, "PBEsol": -48.2, "LDA": -55.3, "HSE06": -59.8}, {"member": "Ge", "note": "Its own record lists a doubt. The cell that is listed as tetragonal is so only on average. It has distorted with the cell's own period, and only 50% of the Hf and Zr that could have eight bonds keep them. An undistorted tetragonal phase would lie higher.", "r²SCAN+rVV10": -31.3, "r²SCAN": -31.8, "PBEsol": -31.1, "LDA": -37.5, "HSE06": -42.8}, {"member": "Ce", "r²SCAN+rVV10": 5.4, "r²SCAN": 8.8, "PBEsol": 1.4, "LDA": -14.1, "HSE06": 2.0}, {"member": "Ti", "note": "Its own record lists a doubt. Of the Hf and Zr that could have eight bonds in the tetragonal cell, fewer keep them in r²SCAN (43%) than in r²SCAN+rVV10 (73%). So that cell has distorted there, and part of the difference between the functionals is one of structure.", "r²SCAN+rVV10": 8.8, "PBEsol": 7.6, "LDA": 2.5, "HSE06": -1.8}]}, {"quantity": "the best-oriented polar phase's energy over that of the polar phase in the film's named orientation, in meV per formula unit", "methods_and_checks": ["DFT, from structures that the learned potential PET-MAD proposed. Each semilocal functional has its own relaxations, and any other method is a single point on those of r²SCAN+rVV10. A film is a bulk cell, strained from its own composition's stress-free polar phase. This phase takes its lowest orientation on that plane in r²SCAN+rVV10, while the polar one that it's set against isn't turned. The other methods mostly keep that orientation, which needn't be their lowest. The nearest checks against measurements follow, for r²SCAN+rVV10. The tetragonal phase's energy over the monoclinic's at 0 K, against the heats of that change in hot HfO2 and ZrO2: 28% too high on 2 values (mark 30%); the change is 98% off. This missed our marks. Whether the dopants with which one lab found a high remanent polarisation (Y, La, Sr, Ba, Nd, Sm and Er) favour polar over monoclinic HfO2, at 6.25%, more than those with a low one (Al, Ga, In, Mg, Co and Ni): 42 of 42 pairs go the right way. This met our marks. The order within either group wasn't tested. Which way HfO2's phases move with more Y, Sr, Ba, Mg or Ce, against experiment: 5 of 6 go the right way. This met our marks. The wrong one is Mg's."], "members": [{"member": "Si", "note": "No value, as the best-oriented polar phase distorted past our own limits for counting it as that phase."}, {"member": "Ge", "r²SCAN+rVV10": -51.5, "r²SCAN": -48.4, "PBEsol": -52.2, "LDA": -57.5, "HSE06": -59.3}, {"member": "Ce", "r²SCAN+rVV10": -63.3, "r²SCAN": -61.1, "PBEsol": -60.1, "LDA": -63.0, "HSE06": -64.6}, {"member": "Ti", "r²SCAN+rVV10": -61.9, "r²SCAN": -56.5, "PBEsol": -59.1, "LDA": -64.0, "HSE06": -64.7}], "agreement": {"margin": 2.0, "all methods": {"on_each_member's_sign": {"agree": 3, "disagree": 0}, "on_each_pair's_order": {"agree": 2, "disagree": 0, "too_close_to_tell": 1}}, "r²SCAN against r²SCAN+rVV10": {"on_each_member's_sign": {"agree": 3, "disagree": 0}, "on_each_pair's_order": {"agree": 2, "disagree": 0, "too_close_to_tell": 1}, "mean_difference": 3.57, "mean_absolute_difference_as_percent_of_the_mean_size": 6.1, "mean_absolute_difference_in_changes_between_members_as_percent_of_their_mean_size": 27.1}, "PBEsol against r²SCAN+rVV10": {"on_each_member's_sign": {"agree": 3, "disagree": 0}, "on_each_pair's_order": {"agree": 2, "disagree": 0, "too_close_to_tell": 1}, "mean_difference": 1.77, "mean_absolute_difference_as_percent_of_the_mean_size": 3.8, "mean_absolute_difference_in_changes_between_members_as_percent_of_their_mean_size": 33.1}, "LDA against r²SCAN+rVV10": {"on_each_member's_sign": {"agree": 3, "disagree": 0}, "on_each_pair's_order": {"agree": 2, "disagree": 0, "too_close_to_tell": 1}, "mean_difference": -2.6, "mean_absolute_difference_as_percent_of_the_mean_size": 4.8, "mean_absolute_difference_in_changes_between_members_as_percent_of_their_mean_size": 53.4}, "HSE06 against r²SCAN+rVV10": {"on_each_member's_sign": {"agree": 3, "disagree": 0}, "on_each_pair's_order": {"agree": 2, "disagree": 0, "too_close_to_tell": 1}, "mean_difference": -3.97, "mean_absolute_difference_as_percent_of_the_mean_size": 6.7, "mean_absolute_difference_in_changes_between_members_as_percent_of_their_mean_size": 55.1}}}, {"quantity": "the polar phase's gap, in eV", "methods_and_checks": ["DFT, from structures that the learned potential PET-MAD proposed. Each semilocal functional has its own relaxations, and any other method is a single point on those of r²SCAN+rVV10. A film is a bulk cell, strained from its own composition's stress-free polar phase. The gap counts a defect's level. The nearest checks against measurements follow. The HSE06 gap, against a film of Hf0.5Zr0.5O2: 6% too high on 1 value (mark 10%). This met our marks."], "members": [{"member": "Si", "r²SCAN+rVV10": 4.43, "r²SCAN": 4.43, "PBEsol": 3.87, "LDA": 3.87, "HSE06": 5.6}, {"member": "Ge", "r²SCAN+rVV10": 4.23, "r²SCAN": 4.25, "PBEsol": 3.57, "LDA": 3.57, "HSE06": 5.37}, {"member": "Ce", "r²SCAN+rVV10": 2.52, "r²SCAN": 2.47, "PBEsol": 2.21, "LDA": 2.26, "HSE06": 4.18}, {"member": "Ti", "r²SCAN+rVV10": 3.45, "r²SCAN": 3.44, "PBEsol": 3.05, "LDA": 3.05, "HSE06": 4.74}], "agreement": {"margin": 0.03, "all methods": {"on_each_member's_sign": {"agree": 4, "disagree": 0}, "on_each_pair's_order": {"agree": 6, "disagree": 0}}, "r²SCAN against r²SCAN+rVV10": {"on_each_member's_sign": {"agree": 4, "disagree": 0}, "on_each_pair's_order": {"agree": 6, "disagree": 0}, "mean_difference": -0.01, "mean_absolute_difference_as_percent_of_the_mean_size": 0.5, "mean_absolute_difference_in_changes_between_members_as_percent_of_their_mean_size": 3.4}, "PBEsol against r²SCAN+rVV10": {"on_each_member's_sign": {"agree": 4, "disagree": 0}, "on_each_pair's_order": {"agree": 6, "disagree": 0}, "mean_difference": -0.483, "mean_absolute_difference_as_percent_of_the_mean_size": 13.2, "mean_absolute_difference_in_changes_between_members_as_percent_of_their_mean_size": 18.6}, "LDA against r²SCAN+rVV10": {"on_each_member's_sign": {"agree": 4, "disagree": 0}, "on_each_pair's_order": {"agree": 6, "disagree": 0}, "mean_difference": -0.47, "mean_absolute_difference_as_percent_of_the_mean_size": 12.9, "mean_absolute_difference_in_changes_between_members_as_percent_of_their_mean_size": 20.9}, "HSE06 against r²SCAN+rVV10": {"on_each_member's_sign": {"agree": 4, "disagree": 0}, "on_each_pair's_order": {"agree": 6, "disagree": 0}, "mean_difference": 1.31, "mean_absolute_difference_as_percent_of_the_mean_size": 36.0, "mean_absolute_difference_in_changes_between_members_as_percent_of_their_mean_size": 25.8}}}, {"quantity": "the barrier to uniform reversal by the tetragonal structure, in meV per formula unit", "methods_and_checks": ["DFT, from structures that the learned potential PET-MAD proposed. Each semilocal functional has its own relaxations, and any other method is a single point on those of r²SCAN+rVV10. A film is a bulk cell, strained from its own composition's stress-free polar phase. A barrier is its top over the starting state, so it leaves out the larger climb from any lower structure on the way. Barriers have no measured values. The nearest checks against measurements follow, for r²SCAN+rVV10. The steepest slope of a uniform reversal's energy against its polarisation, on the route where it's least, against the coercive fields along c of (111) HfO2 films with Ce, Y or Zr: 7.7 times as large on 5 values (mark 50%). This missed our marks. Films switch by nuclei and moving walls."], "members": [{"member": "Si", "r²SCAN+rVV10": 87.2, "r²SCAN": 82.5, "PBEsol": 80.4, "LDA": 78.0, "HSE06": 80.6}, {"member": "Ge", "r²SCAN+rVV10": 73.5, "r²SCAN": 71.7, "PBEsol": 64.5, "LDA": 63.8, "HSE06": 67.0}, {"member": "Ce", "r²SCAN+rVV10": 53.6, "r²SCAN": 53.7, "PBEsol": 46.1, "LDA": 39.1, "HSE06": 47.1}, {"member": "Ti", "r²SCAN+rVV10": 75.7, "r²SCAN": 74.8, "PBEsol": 68.7, "LDA": 63.6, "HSE06": 68.5}], "agreement": {"margin": 2.0, "all methods": {"on_each_member's_sign": {"agree": 4, "disagree": 0}, "on_each_pair's_order": {"agree": 5, "disagree": 0, "too_close_to_tell": 1}}, "r²SCAN against r²SCAN+rVV10": {"on_each_member's_sign": {"agree": 4, "disagree": 0}, "on_each_pair's_order": {"agree": 6, "disagree": 0}, "mean_difference": -1.83, "mean_absolute_difference_as_percent_of_the_mean_size": 2.6, "mean_absolute_difference_in_changes_between_members_as_percent_of_their_mean_size": 14.9}, "PBEsol against r²SCAN+rVV10": {"on_each_member's_sign": {"agree": 4, "disagree": 0}, "on_each_pair's_order": {"agree": 6, "disagree": 0}, "mean_difference": -7.57, "mean_absolute_difference_as_percent_of_the_mean_size": 10.4, "mean_absolute_difference_in_changes_between_members_as_percent_of_their_mean_size": 6.9}, "LDA against r²SCAN+rVV10": {"on_each_member's_sign": {"agree": 4, "disagree": 0}, "on_each_pair's_order": {"agree": 5, "disagree": 0, "too_close_to_tell": 1}, "mean_difference": -11.4, "mean_absolute_difference_as_percent_of_the_mean_size": 15.7, "mean_absolute_difference_in_changes_between_members_as_percent_of_their_mean_size": 17.8}, "HSE06 against r²SCAN+rVV10": {"on_each_member's_sign": {"agree": 4, "disagree": 0}, "on_each_pair's_order": {"agree": 5, "disagree": 0, "too_close_to_tell": 1}, "mean_difference": -6.7, "mean_absolute_difference_as_percent_of_the_mean_size": 9.2, "mean_absolute_difference_in_changes_between_members_as_percent_of_their_mean_size": 2.1}}}, {"quantity": "the barrier to uniform reversal across the cation planes, in meV per formula unit", "methods_and_checks": ["DFT, from structures that the learned potential PET-MAD proposed. Each semilocal functional has its own relaxations, and any other method is a single point on those of r²SCAN+rVV10. A film is a bulk cell, strained from its own composition's stress-free polar phase. A barrier is its top over the starting state, so it leaves out the larger climb from any lower structure on the way. Barriers have no measured values. The nearest checks against measurements follow, for r²SCAN+rVV10. The steepest slope of a uniform reversal's energy against its polarisation, on the route where it's least, against the coercive fields along c of (111) HfO2 films with Ce, Y or Zr: 7.7 times as large on 5 values (mark 50%). This missed our marks. Films switch by nuclei and moving walls."], "members": [{"member": "Si", "r²SCAN+rVV10": 134.8, "r²SCAN": 147.6, "PBEsol": 131.4, "LDA": 123.8, "HSE06": 159.9}, {"member": "Ge", "r²SCAN+rVV10": 116.0, "r²SCAN": 129.4, "PBEsol": 112.6, "LDA": 107.5, "HSE06": 140.3}, {"member": "Ce", "r²SCAN+rVV10": 105.4, "r²SCAN": 114.8, "PBEsol": 107.3, "LDA": 107.1, "HSE06": 127.0}, {"member": "Ti", "r²SCAN+rVV10": 95.9, "r²SCAN": 106.3, "PBEsol": 96.1, "LDA": 95.1, "HSE06": 115.3}], "agreement": {"margin": 2.0, "all methods": {"on_each_member's_sign": {"agree": 4, "disagree": 0}, "on_each_pair's_order": {"agree": 5, "disagree": 0, "too_close_to_tell": 1}}, "r²SCAN against r²SCAN+rVV10": {"on_each_member's_sign": {"agree": 4, "disagree": 0}, "on_each_pair's_order": {"agree": 6, "disagree": 0}, "mean_difference": 11.5, "mean_absolute_difference_as_percent_of_the_mean_size": 10.2, "mean_absolute_difference_in_changes_between_members_as_percent_of_their_mean_size": 11.3}, "PBEsol against r²SCAN+rVV10": {"on_each_member's_sign": {"agree": 4, "disagree": 0}, "on_each_pair's_order": {"agree": 6, "disagree": 0}, "mean_difference": -1.18, "mean_absolute_difference_as_percent_of_the_mean_size": 2.0, "mean_absolute_difference_in_changes_between_members_as_percent_of_their_mean_size": 15.3}, "LDA against r²SCAN+rVV10": {"on_each_member's_sign": {"agree": 4, "disagree": 0}, "on_each_pair's_order": {"agree": 5, "disagree": 0, "too_close_to_tell": 1}, "mean_difference": -4.65, "mean_absolute_difference_as_percent_of_the_mean_size": 4.9, "mean_absolute_difference_in_changes_between_members_as_percent_of_their_mean_size": 36.0}, "HSE06 against r²SCAN+rVV10": {"on_each_member's_sign": {"agree": 4, "disagree": 0}, "on_each_pair's_order": {"agree": 6, "disagree": 0}, "mean_difference": 22.6, "mean_absolute_difference_as_percent_of_the_mean_size": 20.0, "mean_absolute_difference_in_changes_between_members_as_percent_of_their_mean_size": 15.6}}}, {"quantity": "the barrier on the lowest free path found, in meV per formula unit", "methods_and_checks": ["DFT, from structures that the learned potential PET-MAD proposed. Each semilocal functional has its own relaxations, and any other method is a single point on those of r²SCAN+rVV10. A film is a bulk cell, strained from its own composition's stress-free polar phase. A barrier is its top over the starting state, so it leaves out the larger climb from any lower structure on the way. On a free path the rows of atoms needn't reverse in step, so its barrier depends on the cell's size. The main method is r²SCAN+rVV10. The other methods have only the saddle that is highest in the main one. Barriers have no measured values. The nearest checks against measurements follow, for r²SCAN+rVV10. The steepest slope of a uniform reversal's energy against its polarisation, on the route where it's least, against the coercive fields along c of (111) HfO2 films with Ce, Y or Zr: 7.7 times as large on 5 values (mark 50%). This missed our marks. Films switch by nuclei and moving walls."], "members": [{"member": "Si", "r²SCAN+rVV10": 23.5, "r²SCAN": 20.1, "PBEsol": 21.8, "LDA": 19.3, "HSE06": 18.6}, {"member": "Ge", "note": "Its own record lists a doubt. On the free path HSE06 has only a point at the r²SCAN+rVV10 top, and is much lower there. Its own top may lie elsewhere on that path and be higher.", "r²SCAN+rVV10": 22.2, "r²SCAN": 21.0, "PBEsol": 18.9, "LDA": 14.2, "HSE06": 15.4}, {"member": "Ce", "note": "Its own record lists a doubt. In PET-MAD the free path passes through a structure 35 meV per formula unit below both polar states. The barrier that is given counts from the start, and the climb out of that structure is larger.", "r²SCAN+rVV10": 29.7, "r²SCAN": 33.3, "PBEsol": 31.2, "LDA": 31.5, "HSE06": 38.1}, {"member": "Ti", "note": "Its own record lists a doubt. In PET-MAD the free path passes through a structure 54 meV per formula unit below both polar states. The barrier that is given counts from the start, and the climb out of that structure is larger.", "r²SCAN+rVV10": 26.6, "r²SCAN": 27.3, "PBEsol": 25.8, "LDA": 27.7, "HSE06": 29.6}], "agreement": {"margin": 2.0, "all methods": {"on_each_member's_sign": {"agree": 4, "disagree": 0}, "on_each_pair's_order": {"agree": 5, "disagree": 0, "too_close_to_tell": 1}}, "r²SCAN against r²SCAN+rVV10": {"on_each_member's_sign": {"agree": 4, "disagree": 0}, "on_each_pair's_order": {"agree": 5, "disagree": 0, "too_close_to_tell": 1}, "mean_difference": -0.075, "mean_absolute_difference_as_percent_of_the_mean_size": 8.7, "mean_absolute_difference_in_changes_between_members_as_percent_of_their_mean_size": 89.5}, "PBEsol against r²SCAN+rVV10": {"on_each_member's_sign": {"agree": 4, "disagree": 0}, "on_each_pair's_order": {"agree": 5, "disagree": 0, "too_close_to_tell": 1}, "mean_difference": -1.08, "mean_absolute_difference_as_percent_of_the_mean_size": 7.2, "mean_absolute_difference_in_changes_between_members_as_percent_of_their_mean_size": 59.8}, "LDA against r²SCAN+rVV10": {"on_each_member's_sign": {"agree": 4, "disagree": 0}, "on_each_pair's_order": {"agree": 5, "disagree": 0, "too_close_to_tell": 1}, "mean_difference": -2.33, "mean_absolute_difference_as_percent_of_the_mean_size": 14.8, "mean_absolute_difference_in_changes_between_members_as_percent_of_their_mean_size": 135.5}, "HSE06 against r²SCAN+rVV10": {"on_each_member's_sign": {"agree": 4, "disagree": 0}, "on_each_pair's_order": {"agree": 5, "disagree": 0, "too_close_to_tell": 1}, "mean_difference": -0.075, "mean_absolute_difference_as_percent_of_the_mean_size": 22.6, "mean_absolute_difference_in_changes_between_members_as_percent_of_their_mean_size": 209.0}}}, {"quantity": "the polarisation that reverses by the tetragonal structure, in μC/cm²", "methods_and_checks": ["DFT, from structures that the learned potential PET-MAD proposed. Each semilocal functional has its own relaxations, and any other method is a single point on those of r²SCAN+rVV10. A film is a bulk cell, strained from its own composition's stress-free polar phase. The nearest checks against measurements follow, for r²SCAN+rVV10. The polarisation by the tetragonal route, against spontaneous ones inferred from Y-doped HfO2 films: 12% off on 3 values (mark 20%). This met our marks. That polarisation, against √3 times the remanent one of (111) HfO2 films with Ce, Y or Zr: 2.1 times as large on 5 values (mark 20%); the changes are 46% off; 2 of 2 go the right way. This missed our marks. A remanent value counts only the part of a film that is polar and switches."], "members": [{"member": "Si", "r²SCAN+rVV10": 57.2, "r²SCAN": 55.8, "PBEsol": 57.6, "LDA": 58.7}, {"member": "Ge", "r²SCAN+rVV10": 57.4, "r²SCAN": 55.7, "PBEsol": 57.9, "LDA": 59.8}, {"member": "Ce", "r²SCAN+rVV10": 60.5, "r²SCAN": 59.1, "PBEsol": 60.3, "LDA": 61.0}, {"member": "Ti", "r²SCAN+rVV10": 65.3, "r²SCAN": 63.5, "PBEsol": 65.4, "LDA": 66.5}], "agreement": {"margin": 0.3, "all methods": {"on_each_member's_sign": {"agree": 4, "disagree": 0}, "on_each_pair's_order": {"agree": 5, "disagree": 0, "too_close_to_tell": 1}}, "r²SCAN against r²SCAN+rVV10": {"on_each_member's_sign": {"agree": 4, "disagree": 0}, "on_each_pair's_order": {"agree": 5, "disagree": 0, "too_close_to_tell": 1}, "mean_difference": -1.57, "mean_absolute_difference_as_percent_of_the_mean_size": 2.6, "mean_absolute_difference_in_changes_between_members_as_percent_of_their_mean_size": 5.5}, "PBEsol against r²SCAN+rVV10": {"on_each_member's_sign": {"agree": 4, "disagree": 0}, "on_each_pair's_order": {"agree": 5, "disagree": 0, "too_close_to_tell": 1}, "mean_difference": 0.2, "mean_absolute_difference_as_percent_of_the_mean_size": 0.5, "mean_absolute_difference_in_changes_between_members_as_percent_of_their_mean_size": 8.8}, "LDA against r²SCAN+rVV10": {"on_each_member's_sign": {"agree": 4, "disagree": 0}, "on_each_pair's_order": {"agree": 5, "disagree": 0, "too_close_to_tell": 1}, "mean_difference": 1.4, "mean_absolute_difference_as_percent_of_the_mean_size": 2.3, "mean_absolute_difference_in_changes_between_members_as_percent_of_their_mean_size": 21.9}}}, {"quantity": "the polarisation that reverses across the cation planes, in μC/cm²", "methods_and_checks": ["DFT, from structures that the learned potential PET-MAD proposed. Each semilocal functional has its own relaxations, and any other method is a single point on those of r²SCAN+rVV10. A film is a bulk cell, strained from its own composition's stress-free polar phase. The nearest checks against measurements follow, for r²SCAN+rVV10. The polarisation by the tetragonal route, against spontaneous ones inferred from Y-doped HfO2 films: 12% off on 3 values (mark 20%). This met our marks. That polarisation, against √3 times the remanent one of (111) HfO2 films with Ce, Y or Zr: 2.1 times as large on 5 values (mark 20%); the changes are 46% off; 2 of 2 go the right way. This missed our marks. A remanent value counts only the part of a film that is polar and switches."], "members": [{"member": "Si", "r²SCAN+rVV10": 73.3, "r²SCAN": 74.7, "PBEsol": 73.0, "LDA": 74.0}, {"member": "Ge", "r²SCAN+rVV10": 72.3, "r²SCAN": 73.2, "PBEsol": 72.0, "LDA": 72.8}, {"member": "Ce", "r²SCAN+rVV10": 67.0, "r²SCAN": 67.7, "PBEsol": 67.6, "LDA": 69.0}, {"member": "Ti", "r²SCAN+rVV10": 64.2, "r²SCAN": 65.2, "PBEsol": 64.5, "LDA": 65.6}], "agreement": {"margin": 0.3, "all methods": {"on_each_member's_sign": {"agree": 4, "disagree": 0}, "on_each_pair's_order": {"agree": 6, "disagree": 0}}, "r²SCAN against r²SCAN+rVV10": {"on_each_member's_sign": {"agree": 4, "disagree": 0}, "on_each_pair's_order": {"agree": 6, "disagree": 0}, "mean_difference": 1.0, "mean_absolute_difference_as_percent_of_the_mean_size": 1.4, "mean_absolute_difference_in_changes_between_members_as_percent_of_their_mean_size": 6.7}, "PBEsol against r²SCAN+rVV10": {"on_each_member's_sign": {"agree": 4, "disagree": 0}, "on_each_pair's_order": {"agree": 6, "disagree": 0}, "mean_difference": 0.075, "mean_absolute_difference_as_percent_of_the_mean_size": 0.5, "mean_absolute_difference_in_changes_between_members_as_percent_of_their_mean_size": 10.1}, "LDA against r²SCAN+rVV10": {"on_each_member's_sign": {"agree": 4, "disagree": 0}, "on_each_pair's_order": {"agree": 6, "disagree": 0}, "mean_difference": 1.15, "mean_absolute_difference_as_percent_of_the_mean_size": 1.7, "mean_absolute_difference_in_changes_between_members_as_percent_of_their_mean_size": 16.0}}}]}